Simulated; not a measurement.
{"formula": "ZnSnP2", "space_group": "I-42d", "property": "the bulk modulus, at the volume where the RPA's energy is least", "method": {"name": "the RPA on the bulk modulus, starting from the crystal as relaxed in r²SCAN", "program": "VASP 6.6.1; our DFT code", "by_quantity": ["bulk modulus: RPA"], "in_general": "Exact exchange plus correlation in the random-phase approximation (RPA), on r²SCAN's orbitals, at five volumes, without vibrations. The ground state's own method gives the curve's shape. Against measurements listed by Goldzak et al. (2022) and Levämäki et al. (2014), it missed on average by 2% for seven simple insulators, 4% for ten nonmagnetic transition metals and 7% for five soft metals. r²SCAN missed by 3, 8 and 6%. VASP gives the exchange and correlation energies, or our DFT code for a soft metal, and in a check the other repeats them. Our own scripts choose the cells, combine and extrapolate the runs, and fit the curve.", "caveats": ["The error is judged from the energies' scatter and their changes with the settings, and from the error of the volume, on which a modulus depends steeply. It leaves out the RPA's own error."]}, "notes": ["VASP calculated the energy by the RPA, with exact exchange, on r²SCAN's orbitals, at 18.50, 19.94, 21.50, 23.17 and 24.97 Å³ per atom. The cell's shape changes as it does under a slight pressure in r²SCAN. At each volume, r²SCAN relaxed the atoms.", "The error is judged from the energies' scatter and their changes with the settings, and from the error of the volume, on which a modulus depends steeply. It leaves out the RPA's own error. The calculations went as far as 27 k-points."], "values": {"bulk_modulus_by_the_RPA_in_GPa": 78}, "structure": {"cell": {"a": 5.651, "c": 11.324}, "sites": [["Zn", "4a", 0, 0, 0], ["Sn", "4b", 0, 0, 0.5], ["P", "8d", 0.2283, 0.25, 0.125]], "relaxed_in": "r²SCAN", "starting_structure": "a calculated one from the Materials Project"}, "notes_on_the_results": {"notes": ["Bulk modulus by the RPA: 78 ± 5 GPa, at zero pressure and without vibrations. That is at 22.48 Å³ per atom, where its energy is least.", "From the same cells r²SCAN gives 74 GPa, at its own 22.60 Å³ per atom. The two methods' own moduli differ by no more than the error, so this doesn't settle which is the larger.", "At those volumes the RPA's energy lies 238, 78, 6, 0 and 49 meV per atom above the lowest of them, and r²SCAN's figures are 242, 87, 10, 0 and 44.", "r²SCAN's curve is scaled and tilted to fit the RPA's energies, which scatter about it by 1.7 meV per atom. The symmetry is kept, so nothing here tests whether the crystal is stable."], "on_the_method": {"uncertainty_of_the_calculation": {"bulk modulus": "4.8 GPa"}}}, "run_times": {"this_calculation": ["Our DFT code, r²SCAN relaxation in a fixed cell, 9 runs (8 atoms, 200 k-points): from 14 s (1 step) to 57 s (3 steps) on 4 vCPUs, summing to 4.4 min."]}}